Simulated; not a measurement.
{"formula": "MnZnSb", "space_group": "P2_1/m", "property": "Bader charges", "method": {"name": "r²SCAN, with Bader's analysis of the density", "program": "our DFT code", "known_error": "In our tests on over 100 crystals, our DFT code's and VASP's mean charges of an element differed by 0.01 e in the median, and by about 0.3 e at most, in perchlorates, where our DFT code's match a calculation with all the electrons."}, "notes": ["A Bader charge is not an oxidation state: in a salt it's usually smaller, and in an alloy it also counts how the atoms share the space.", "Our own script averages the atoms' charges, and gives any maximum of the density on a bond between two like atoms of a non-metal or metalloid to those atoms.", "Electrons between the atoms, as in an electride, count as an atom's unless the density has a maximum there.", "The values leave out spin–orbit coupling.", "The remaining notes are on the crystal's structure and ground state.", "r²SCAN can give a metal moments that are too large, or that the real one lacks, and can choose the wrong order.", "r²SCAN's large moments on Mn made several metals' volumes over 5% too large in our tests."], "caution": "The crystal's structure or ground state is in some doubt; see the notes after the results.", "structure": {"cell": {"a": 4.337, "b": 4.227, "c": 6.192, "beta": 91.81}, "sites": [["Mn", "2e", 0.2269, 0.25, 0.4994], ["Zn", "2e", 0.7369, 0.25, 0.2258], ["Sb", "2e", 0.7242, 0.25, 0.7881]], "relaxed_in": "r²SCAN", "starting_structure": "a calculated one from the Open Quantum Materials Database"}, "values": {"mean_charges_e": {"Mn": 0.49, "Zn": 0.12, "Sb": -0.61}, "mean_basin_volumes_Å3": {"Mn": 13.0, "Zn": 15.7, "Sb": 28.1}}, "ground_state": {"method": "r²SCAN", "program": "our DFT code", "energy_above_hull_meV_per_atom": 38, "magnetic_order": "antiferromagnetic"}, "notes_on_the_results": {"notes": ["The remaining notes are on the crystal's structure and ground state.", "The crystal's relaxation began in space group P4/nmm with 6 atoms in the primitive cell, and didn't keep that symmetry.", "Against the structure on which the magnetic orders were first compared, the lowest one's relaxation strains the crystal by up to 3.0% and shifts atoms by up to 0.11 Å."]}, "run_times": {"this_property": ["Our DFT code, r²SCAN single point with Bader charges (12 atoms, 432 k-points, spin-polarised): 42 s on 16 vCPUs (AMD EPYC)."]}}